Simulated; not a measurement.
{"formula": "CaF2", "space_group": "Fm-3m", "property": "the elastic constants, and the bulk, shear and Young's moduli", "method": {"name": "small strains, starting from the crystal as relaxed in LAK", "program": "VASP 6.6.1", "run_in": "LAK", "as_run": ["VASP strained the relaxed crystal, in LAK."], "in_general": "The cell is strained slightly along each independent direction, its atoms are relaxed, and the elastic constants are read from the stresses, in the ground state's own method and magnetic order. The moduli are Hill's means for a dense polycrystal at 0 K. They say how a perfect crystal gives at first, and nothing of when it yields or breaks. Our DFT code, VASP or ABINIT gives the forces and stresses, and our own scripts fit the constants to them. Outside our DFT code they also relax the atoms, and they correct VASP's stress for its cutoff."}, "notes": ["VASP strained the relaxed crystal, in LAK."], "structure": {"cell": {"a": 5.446}, "sites": [["Ca", "4a", 0, 0, 0], ["F", "8c", 0.25, 0.25, 0.25]], "relaxed_in": "LAK", "starting_structure": "a measured one from the Crystallography Open Database"}, "values": {"bulk_modulus_in_GPa": 94, "shear_modulus_in_GPa": 46, "Young's_modulus_in_GPa": 118}, "notes_on_the_results": {"notes": ["Elastic constants in GPa (atoms relaxed under strains of about 1%): C₁₁ = 176, C₁₂ = 53.5, C₄₄ = 37.5.", "A polycrystal, by Hill's mean: bulk modulus 94.3 GPa, shear modulus 45.7 GPa, Young's modulus 118 GPa, Poisson's ratio 0.29."]}, "run_times": {"this_calculation": ["The learned potential PET-OMat, finite-difference Hessian to precondition DFT's relaxation, 2 runs (3 atoms): 9 s each on 4 vCPUs (AMD EPYC).", "VASP, LAK relaxation in a fixed cell for the elastic constants, 2 runs (3 atoms, 432 k-points, 2 steps): 42 to 47 s each on 4 vCPUs (AMD EPYC).", "Together these used 7.1 vCPU-minutes."]}}